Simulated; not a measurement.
{"formula": "CaNb3O8", "space_group": "Cm", "property": "quasiparticle band gap", "method": {"name": "G₀W₀ from HSE06, without phonons or spin–orbit coupling", "program": "VASP 6.6.1", "known_error": "We have no test on such magnets, and in our tests on 15 magnetic insulators of 3d metals, G₀W₀ from HSE06 was within 0.45 eV of the measured gap, mostly an optical one, in five of divalent manganese, and 0.8 to 1.8 eV too wide in the others, but in one more, which r²SCAN leaves nearly without a gap, it was 1.1 eV too narrow."}, "notes": ["The remaining notes are on the crystal's structure and ground state.", "Without a U, r²SCAN can turn an insulating oxide or halide with moments into a metal.", "r²SCAN can give a metal moments that are too large, or that the real one lacks, and can choose the wrong order."], "caution": "The crystal's structure or ground state is in some doubt; see the notes after the results.", "structure": {"cell": {"a": 13.183, "b": 3.917, "c": 6.931, "beta": 105.27}, "sites": [["Ca", "2a", 0, 0, 0], ["Nb", "2a", 0.0973, 0, 0.5838], ["Nb", "2a", 0.2967, 0, 0.0075], ["Nb", "2a", 0.3896, 0, 0.5821], ["O", "2a", 0.0719, 0, 0.3218], ["O", "2a", 0.1514, 0, 0.914], ["O", "2a", 0.2503, 0, 0.6389], ["O", "2a", 0.3388, 0, 0.2988], ["O", "2a", 0.4255, 0, 0.9027], ["O", "2a", 0.5555, 0, 0.6101], ["O", "2a", 0.8161, 0, 0.0097], ["O", "2a", 0.937, 0, 0.62]], "relaxed_in": "r²SCAN", "starting_structure": "a calculated one from the Alexandria database"}, "values": {"band_gap_eV": null}, "ground_state": {"method": "r²SCAN", "program": "our DFT code", "energy_above_hull_meV_per_atom": 97, "band_gap_eV": 0.0, "magnetic_order": "ferromagnetic", "kind_of_order_is_decided_in_this_method": false}, "notes_on_the_results": {"notes": ["G₀W₀ gives no result, since VASP's run in HSE06 ended with no gap, and so would screen the crystal as a metal. The ground state has a gap, so that run settled in another state.", "The remaining notes are on the crystal's structure and ground state.", "The magnetic order is undecided, since the lowest states are too close to rank with confidence.", "The gap depends on the order: in r²SCAN and on the same k-points, another state, with opposed spins and no net moment, has a gap of 0.26 eV."]}, "run_times": {"this_property": ["Our DFT code, HSE06 single point with band energies, 2 runs (12 atoms, 96 k-points, spin-polarised): 61 s (bands at 7 k-points) and 89 s (bands at 16 k-points) on 16 vCPUs (AMD EPYC).", "Our DFT code, PBEsol+U single point, 2 runs (12 atoms, 16 k-points, spin-polarised): 7 to 17 s each on 4 vCPUs.", "Our DFT code, PBEsol+U search for the lowest filling of the orbitals (12 atoms, 16 k-points, spin-polarised, light settings): 32 s on 4 vCPUs (Intel Xeon 6975P-C).", "Our DFT code, HSE06 single point with band energies (12 atoms, 96 k-points, bands at 7 k-points, spin-polarised): 88 min on 16 vCPUs (Intel Xeon)."]}}